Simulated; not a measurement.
{"formula": "Ti4CoGa3", "space_group": "P4/mmm", "property": "magnetocrystalline anisotropy and orbital moments", "method": {"name": "r²SCAN with spin–orbit coupling, in the projected form, by second variation, summed by tetrahedra", "program": "dft", "known_error": "On 20 ferromagnetic metals in our tests, given their measured structures and orders, it had the measured easy direction for 16 and the anisotropy constant within a factor of two for 10, but another order can reverse its sign. r²SCAN has no unique form for spins that can tilt. On 60 random magnets with small cells, in the DFT code but with smearing, older PAW data and coarser k-meshes, the spin–orbit part in its multicollinear form, which we trust less, differed from the projected form's by a median of 21%, and had the other sign for 6. In the projected form, second variation came within 10% of self-consistent runs for 56 of the 58 of those that had both."}, "notes": ["The anisotropy is for 0 K, and includes the dipolar energy. We haven't tested the orbital moments against measurements.", "An element's sites are numbered as they come in the structure.", "The remaining notes are on the crystal's structure and ground state.", "r²SCAN puts the magnetic metals Cr, Fe and Co too low in energy beside many of their compounds, so one that has been made can seem unstable, most of all where that element is among its competing phases.", "r²SCAN can give a metal moments that are too large, or that the real one lacks, and can choose the wrong order."], "caution": "The crystal's structure or ground state is in some doubt; see the notes after the results.", "values": {"anisotropy_constant_MJ_per_m3": 0.0078, "anisotropy_energy_meV_per_magnetic_atom": 0.0058, "easy_axis": "c", "direction_is_clear_of_the_k_point_error": true, "orbital_moments_μB": {"spins along c": {"Ti1": -0.006, "Ti2": -0.003, "Co": 0.044}, "spins along a": {"Ti1": -0.006, "Ti2": -0.003, "Co": 0.042}}}, "structure": {"cell": {"a": 2.827, "c": 14.941}, "sites": [["Ti", "2g", 0, 0, 0.1075], ["Ti", "2g", 0, 0, 0.3684], ["Co", "1c", 0.5, 0.5, 0], ["Ga", "1d", 0.5, 0.5, 0.5], ["Ga", "2h", 0.5, 0.5, 0.239]], "relaxed_in": "r²SCAN", "starting_structure": "a calculated one from the Alexandria database"}, "ground_state": {"method": "r²SCAN", "program": "dft", "energy_above_hull_meV_per_atom": 61, "magnetic_order": "antiferromagnetic", "kind_of_order_is_decided_in_this_method": false}, "notes_on_the_results": {"notes": ["In the calculated order, spins are parallel out to 14.41 Å, and opposed in all of the Co–Co pairs at 14.94 Å and in all at 15.21 Å. The real crystal's pattern can be another.", "Spin–orbit coupling is added to the collinear state by second variation. In r²SCAN the spin moments within atomic spheres are Ti1 ±0.12, Ti2 ±0.16, Co ±1.25 μB.", "The easy axis is c. Spins at right angles to it, along a, cost 0.0058 meV per magnetic atom more, so K = 0.0078 MJ/m³, to within about 0.0016 from the k-points and how they are summed.", "In meV per magnetic atom, the energy along a less that along c is made of +0.0240 from spin–orbit coupling in second variation with smearing, −0.0025 from removing the smearing and −0.0158 from the dipolar fields between the atoms (without a sample's shape). Half the change in each element's spin–orbit energy is Ti +0.0043, Co +0.0205, Ga −0.0010. That splits what two elements cause together equally between them, and would add up to the first part if second order were exact.", "Orbital moments are means over a site's atoms, projected on orthogonalised (Löwdin) atomic orbitals, in second variation, and positive where parallel to the atom's spin.", "The dipolar part is summed over the spin density of the run without spin–orbit coupling. It leaves out each atom's field on itself, taking an atom to be all the points that lie nearest to it. With touching spheres as the atoms, it would be −0.0156 meV per magnetic atom, in place of −0.0158.", "In its projected form, r²SCAN sees the spin density only along the direction that is being tested, so a tilt of the spins away from that direction has no exchange field.", "The finest k-mesh has 1,568 points. The directions' energies are summed on it by tetrahedra, which have no smearing but converge more slowly with the k-mesh. The density, the spin and orbital moments and the elements' shares have a Gaussian smearing of 0.1 eV. The PAW data and the cutoff, of 561 eV, are the defaults of the DFT code.", "The remaining notes are on the crystal's structure and ground state.", "The magnetic order is undecided, since the lowest states are too close to rank with confidence."]}, "run_times": {"this_property": ["r²SCAN single point (16 atoms, 196 k-points, spin-polarised): 15 s on 8 vCPUs (Intel Xeon).", "NumPy and SciPy, dipolar sum over the spin density: 5 s on 8 vCPUs (Intel Xeon).", "r²SCAN single point with force-theorem magnetic anisotropy, continued from the converged state, 2 runs (16 atoms, 196 k-points, spin-polarised): 62 s and 3.0 min (1,568-point k-mesh for the non-self-consistent bands) on 8 vCPUs (Intel Xeon).", "Together these used 35 vCPU-minutes."]}}